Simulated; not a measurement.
{"property": "hyperfine couplings of a paramagnetic defect, as ESR and ENDOR would see them", "host": "hafnon, HfSiO₄", "formula": "HfSiO4", "defect": "a vacancy of Si", "symbol": "v_Si", "charge": 1, "spin_S": "3/2", "method": "Every coupling is calculated by DFT, and not measured, in the plane-wave PAW program VASP 6.6.1 (a patched build), with the tensors as in Szász, Hornos, Marsman and Gali (Phys. Rev. B 88, 075202). Each is under its method's name: the screened hybrid HSE06; DD-PBE0, an unscreened hybrid with a share of 1/ε∞ = 0.269 of exact exchange (with ε∞ from r²SCAN in our DFT code); the meta-GGA r²SCAN; or the GGA PBEsol. With less exact exchange a trapped carrier tends to spread further. The cell has 180 sites, on r²SCAN's lattice from our DFT code, with the Γ point alone, a cutoff of 400 eV and the PAW files Hf_sv, O and Si_GW. The starting structure and the spin came from an earlier search over sites, shapes and spins, in r²SCAN and HSE06 in our DFT code. HSE06 relaxed it at that spin, aiming at forces under 0.05 eV/Å. Each method was then made self-consistent at that one structure and spin, from HSE06's orbitals. The contact term includes VASP's perturbative term for the core's polarisation at O, which VASP finds with a GGA's potential in every method. It leaves out the frozen core's polarisation at Hf and Si. No quadrupole coupling is given for Hf, as the field gradient there depends too much on the PAW file or on spin–orbit coupling. No zero-field splitting is given, since this method can't give one for spins on heavier atoms or on separate anions. The calculation is scalar-relativistic, with no spin–orbit coupling, and so has no g shift and no orbital term. It has no vibrations either. Nuclear spins, moments and abundances are from EasySpin's table, after Stone (IAEA INDC(NDS)-0658 and 0650).", "lab_check": "For nuclei other than transition-metal guests' own, the method passed its check against 73 measured couplings of 45 centres: HSE06's median error in a coupling's size was 7%, with 65 within 30%. DD-PBE0's was 7%, r²SCAN's 10% and PBEsol's 19%. HSE06's median error in 16 measured quadrupole couplings' sizes was 8%, and 58 of 71 centres had the point group of their source's model. Signs weren't checked, and many of the measured values were read from abstracts or from others' tables. Another 8 measured centres have no finished calculation.", "known_error": "In tests in HSE06 on a few centres, the largest coupling of the atom with the most spin changed by up to 7% in a cell twice as large (5 centres, in SiC, AlN, Si₃N₄ and HfO₂), by up to 3% with a higher cutoff and finer grids (9 centres), and by under 1% when relaxed further (10). In the first two of those tests, weaker couplings changed by up to 11% and 6%. All of those were at the Γ point. For five more centres in smaller cells of InGaZnO₄, In₂O₃ and ZnO, three of them at a mean-value point, the higher cutoff and finer grids changed none by over 4%. In narrower gaps the spin reaches further, and the errors are larger: for Se⁺ in Si, in PBEsol, 512 sites on a mesh changed the nearest Si's coupling by about 20%, and a weaker one by over a factor of two. Each PAW file was tested on a few small radicals or free ions, against all-electron X2C in PySCF in the same functional, with the coupling's operator by our own code. Each isotope below has VASP's error in a for the worst test with s-like spin, and for the worst with pure p or d spin, whose a comes from polarisation alone, where there was such a test. Those errors are percentages of the all-electron HSE06 value, and a positive one lies on the side away from zero. With p or d spin, much of r²SCAN's and PBEsol's difference from HSE06 in a is this error in the core's treatment, so b and the atoms' spins compare the functionals more fairly. The field gradients weren't tested in that way. Quadrupole couplings of B, Zn, Ga, Ge and In may be somewhat off. Searching 61 defects again, with three times the random moves, found a lower state at 7 of their 183 stable charges (4%).", "definitions": "Couplings are for H = S·A·I, with the state's whole spin S, and include the sign of the isotope's magnetic moment. The isotropic part a is the contact term. The axial part b is half of the dipolar principal value of largest size, so an axial tensor has a + 2b along its axis and a − b across it. At g = 2, 28.0 MHz splits a line by 1 mT. Vzz is the electric field gradient's principal value of largest size, and η is |Vxx − Vyy|/|Vzz|. In the methods other than HSE06, b and Vzz are from the principal values whose axes lie nearest to HSE06's. An atom's spin is the net spin, in electrons, of all the space that is nearer to it than to any other atom, so a vacancy's is shared among its neighbours. The parts by angular momentum are those within its PAW sphere, which misses much of a diffuse orbital and can take in some of a neighbour's. Places are in Å from the defect's middle. They and the axes are in the Cartesian frame of the primitive cell below. A small v is a vacancy.", "notes": ["In the search this charge was never the lowest, at any Fermi level in the gap, so it would be seen only out of equilibrium, as after light or irradiation.", "The search met a lower state, at this charge or another, in which the host had rearranged further or another defect had formed. That state wasn't taken as a start.", "The search left doubts about this state, such as whether the rearranged host holds its carrier as much as the defect does, or whether it's the lowest.", "Another state, with Sz = 1/2, was relaxed too, and in HSE06 lies 0.01 eV above this one, which is too close to tell which is the ground state. That one has opposed spins, and so is a mixture of spin states, whose own energies usually lie further apart."], "structure_in_HSE06": {"in_words": "One Si lies between the sites, with 5 O at 1.65 to 1.78 Å. A 4-fold site of Si is empty, 1.48 Å from the Si. A 4-fold site of Si is empty, 2.15 Å from the Si. The two empty sites are 3.61 Å apart. Of the host's other atoms, these have drawn together: O–O from 2.43 to 1.31 Å. A host's atom between the sites, with an empty site beside it, has sometimes just swung aside, with its bonds whole.", "atoms_as_element_x_y_z_spin": ["Si -0.16 0.00 0.20 -0.02", "O 2.38 0.00 -1.87 0.53", "O 1.07 0.00 -1.94 0.46", "O -0.40 0.00 1.83 0.04", "O -1.11 1.15 -0.60 0.01", "O -1.11 -1.16 -0.60 0.01", "O 1.25 1.07 0.40 0.47", "O 1.25 -1.07 0.40 0.47", "O -2.91 -0.01 1.99 0.86", "Hf 1.71 0.00 2.26 -0.01", "Hf -1.69 0.00 -2.33 0.00"]}, "spin_on_all_atoms_by_element": {"HSE06": {"Hf": -0.03, "O": 3.04, "Si": -0.01}, "DD-PBE0": {"Hf": -0.03, "O": 3.04, "Si": -0.01}, "r²SCAN": {"Hf": -0.03, "O": 3.04, "Si": -0.01}, "PBEsol": {"Hf": -0.02, "O": 3.02, "Si": 0.0}}, "isotopes": {"²⁹Si": {"I": "1/2", "γ/2π_MHz/T": -8.465, "natural_abundance_percent": 4.6832, "tests_on_radicals": {"with s-like spin": {"all_electron_a_in_HSE06_MHz": -416, "VASP's_error_percent": {"HSE06": 1, "r²SCAN": -5, "PBEsol": 2}}, "with pure p spin": {"all_electron_a_in_HSE06_MHz": -145, "VASP's_error_percent": {"HSE06": 3, "r²SCAN": -15, "PBEsol": 8}}, "VASP's_error_in_b_in_HSE06_percent": -1}}, "¹⁷O": {"I": "5/2", "γ/2π_MHz/T": -5.774, "Q_barn": -0.0256, "natural_abundance_percent": 0.038, "tests_on_radicals": {"with s-like spin": {"all_electron_a_in_HSE06_MHz": -275, "VASP's_error_percent": {"HSE06": 3, "r²SCAN": 15, "PBEsol": 6}}, "with pure p spin": {"all_electron_a_in_HSE06_MHz": -58.8, "VASP's_error_percent": {"HSE06": 5, "r²SCAN": 69, "PBEsol": 19}}, "VASP's_error_in_b_in_HSE06_percent": 2}}, "¹⁷⁷Hf": {"I": "7/2", "γ/2π_MHz/T": 1.728, "Q_barn": 3.37, "natural_abundance_percent": 18.6, "tests_on_radicals": {"with pure d spin": "none", "with s-like spin": {"all_electron_a_in_HSE06_MHz": 511, "VASP's_error_percent": {"HSE06": 10, "r²SCAN": 10, "PBEsol": 12}}, "VASP's_error_in_b_in_HSE06_percent": -7}}}, "about_the_shells": "No symmetry was imposed on the runs. The approximate point group has those of the crystal's operations that keep the nearby atoms within 0.07 Å (0.2 Å in a flexible network, if its bonds match), and the main spins and their couplings within 15%, in HSE06 or on a mesh if one was run. Spins and tensors are averaged over it, since the supercell and its k-point often have less symmetry than the defect. Where they split like nuclei by more than that, the group found is too low. A shell is the nuclei of one element that lie about as far from the defect's middle and whose principal values match within about 5% of the largest, by symmetry or by chance. Its values are their mean, and its place, neighbours and axis are those of one of them. Only the defect's own atoms, those with the most spin and the most strongly coupled are given, and none that lies nearly as close to the defect's image in the next cell. The values are for one frozen structure, whose spin can be gathered on fewer atoms than ESR finds. A real centre that hops or tunnels between like distortions shows their average, and one on another of the host's sites may differ.", "approximate_point_group": "Cs", "shells": [{"nucleus": "²⁹Si", "count": 1, "role": "the defect's own", "place_Å": "-0.15 0.00 0.20", "from_the_nearest_atom_with_the_most_spin_Å": 3.28, "neighbours": "5 O at 1.65 to 1.78 Å", "spin_on_each_atom": {"HSE06": -0.017, "DD-PBE0": -0.017, "r²SCAN": -0.016, "PBEsol": -0.012}, "spin_in_its_sphere_in_HSE06": {"s": -0.003, "p": -0.008, "d": -0.005}, "isotropic_a_MHz": {"HSE06": 8.79, "DD-PBE0": 8.91, "r²SCAN": 8.79, "PBEsol": 8.41}, "axial_b_MHz": {"HSE06": -0.18, "DD-PBE0": -0.17, "r²SCAN": -0.18, "PBEsol": -0.22}, "principal_values_in_HSE06_MHz": [9.07, 8.86, 8.43], "axis_of_b_in_HSE06": "1.00 0.00 -0.04"}, {"nucleus": "¹⁷O", "count": 1, "role": "the one with the most spin in HSE06", "place_Å": "-2.91 -0.01 1.99", "neighbours": "2 Hf at 2.06 to 2.12 Å and 1 O at 2.19 Å", "spin_on_each_atom": {"HSE06": 0.861, "DD-PBE0": 0.866, "r²SCAN": 0.832, "PBEsol": 0.76}, "spin_in_its_sphere_in_HSE06": {"s": 0.013, "p": 0.697}, "isotropic_a_MHz": {"HSE06": -18.4, "DD-PBE0": -18.8, "r²SCAN": -35.1, "PBEsol": -11.8}, "core's_part_of_a_in_HSE06_MHz": 36.7, "axial_b_MHz": {"HSE06": -43.0, "DD-PBE0": -43.3, "r²SCAN": -42.0, "PBEsol": -37.4}, "principal_values_in_HSE06_MHz": [-104, 24.9, 24.4], "axis_of_b_in_HSE06": "-0.43 0.00 0.90", "quadrupole_coupling_eQVzz/h_MHz": {"HSE06": -14.8, "DD-PBE0": -14.9, "r²SCAN": -14.2, "PBEsol": -12.4}, "η_in_HSE06": 0.29}, {"nucleus": "¹⁷O", "count": 1, "place_Å": "2.38 0.00 -1.87", "from_the_nearest_atom_with_the_most_spin_Å": 6.54, "neighbours": "1 O at 1.31 Å and 2 Hf at 2.21 to 2.84 Å", "spin_on_each_atom": {"HSE06": 0.526, "DD-PBE0": 0.527, "r²SCAN": 0.516, "PBEsol": 0.5}, "spin_in_its_sphere_in_HSE06": {"s": 0.009, "p": 0.435}, "isotropic_a_MHz": {"HSE06": -14.4, "DD-PBE0": -14.8, "r²SCAN": -22.3, "PBEsol": -5.87}, "core's_part_of_a_in_HSE06_MHz": 25.5, "axial_b_MHz": {"HSE06": -30.6, "DD-PBE0": -30.7, "r²SCAN": -30.0, "PBEsol": -27.9}, "principal_values_in_HSE06_MHz": [-75.5, 17.3, 15.1], "axis_of_b_in_HSE06": "0.00 1.00 0.00", "quadrupole_coupling_eQVzz/h_MHz": {"HSE06": -14.0, "DD-PBE0": -14.0, "r²SCAN": -14.2, "PBEsol": -13.7}, "η_in_HSE06": 0.98}, {"nucleus": "¹⁷O", "count": 2, "place_Å": "1.25 1.07 0.40", "from_the_nearest_atom_with_the_most_spin_Å": 4.59, "neighbours": "1 Si at 1.78 Å and 2 Hf at 2.20 to 2.29 Å", "spin_on_each_atom": {"HSE06": 0.472, "DD-PBE0": 0.475, "r²SCAN": 0.452, "PBEsol": 0.422}, "spin_in_its_sphere_in_HSE06": {"s": 0.011, "p": 0.4}, "isotropic_a_MHz": {"HSE06": -19.6, "DD-PBE0": -20.0, "r²SCAN": -25.2, "PBEsol": -11.7}, "core's_part_of_a_in_HSE06_MHz": 21.5, "axial_b_MHz": {"HSE06": -25.3, "DD-PBE0": -25.5, "r²SCAN": -24.0, "PBEsol": -21.5}, "principal_values_in_HSE06_MHz": [-70.1, 5.97, 5.4], "axis_of_b_in_HSE06": "-0.50 0.78 0.37", "quadrupole_coupling_eQVzz/h_MHz": {"HSE06": -6.9, "DD-PBE0": -7.0, "r²SCAN": -6.11, "PBEsol": -5.14}, "η_in_HSE06": 0.61}, {"nucleus": "¹⁷O", "count": 1, "place_Å": "1.07 0.00 -1.94", "from_the_nearest_atom_with_the_most_spin_Å": 5.59, "neighbours": "1 O at 1.31 Å and 2 Hf at 2.15 to 2.79 Å", "spin_on_each_atom": {"HSE06": 0.464, "DD-PBE0": 0.463, "r²SCAN": 0.462, "PBEsol": 0.456}, "spin_in_its_sphere_in_HSE06": {"s": 0.008, "p": 0.387}, "isotropic_a_MHz": {"HSE06": -13.6, "DD-PBE0": -14.0, "r²SCAN": -20.9, "PBEsol": -6.39}, "core's_part_of_a_in_HSE06_MHz": 22.9, "axial_b_MHz": {"HSE06": -27.6, "DD-PBE0": -27.7, "r²SCAN": -27.4, "PBEsol": -26.1}, "principal_values_in_HSE06_MHz": [-68.8, 15.1, 13.0], "axis_of_b_in_HSE06": "0.00 1.00 0.00", "quadrupole_coupling_eQVzz/h_MHz": {"HSE06": -13.8, "DD-PBE0": -13.8, "r²SCAN": -13.9, "PBEsol": -13.2}, "η_in_HSE06": 0.78}, {"nucleus": "¹⁷O", "count": 1, "place_Å": "-3.64 0.01 4.05", "from_the_nearest_atom_with_the_most_spin_Å": 2.19, "neighbours": "1 Si at 1.63 Å and 2 Hf at 2.15 to 2.31 Å", "spin_on_each_atom": {"HSE06": 0.099, "DD-PBE0": 0.096, "r²SCAN": 0.109, "PBEsol": 0.136}, "spin_in_its_sphere_in_HSE06": {"s": 0.01, "p": 0.083}, "isotropic_a_MHz": {"HSE06": -27.9, "DD-PBE0": -27.9, "r²SCAN": -29.2, "PBEsol": -25.6}, "core's_part_of_a_in_HSE06_MHz": 4.17, "axial_b_MHz": {"HSE06": -5.55, "DD-PBE0": -5.4, "r²SCAN": -6.1, "PBEsol": -7.19}, "principal_values_in_HSE06_MHz": [-39.0, -22.4, -22.3], "axis_of_b_in_HSE06": "-0.14 0.00 0.99", "quadrupole_coupling_eQVzz/h_MHz": {"HSE06": -3.87, "DD-PBE0": -3.83, "r²SCAN": -3.85, "PBEsol": -4.16}, "η_in_HSE06": 0.96}, {"nucleus": "²⁹Si", "count": 1, "place_Å": "-4.87 0.00 5.12", "from_the_nearest_atom_with_the_most_spin_Å": 3.69, "neighbours": "4 O at 1.63 Å", "spin_on_each_atom": {"HSE06": 0.01, "DD-PBE0": 0.009, "r²SCAN": 0.01, "PBEsol": 0.011}, "spin_in_its_sphere_in_HSE06": {"s": 0.003, "p": 0.006, "d": 0.003}, "isotropic_a_MHz": {"HSE06": -7.82, "DD-PBE0": -7.78, "r²SCAN": -8.35, "PBEsol": -8.6}, "axial_b_MHz": {"HSE06": -0.98, "DD-PBE0": -0.96, "r²SCAN": -1.03, "PBEsol": -1.13}, "principal_values_in_HSE06_MHz": [-9.78, -6.86, -6.82], "axis_of_b_in_HSE06": "0.86 0.00 -0.51"}, {"nucleus": "¹⁷⁷Hf", "count": 1, "place_Å": "1.71 0.00 2.26", "from_the_nearest_atom_with_the_most_spin_Å": 4.63, "neighbours": "8 O at 2.11 to 2.22 Å", "spin_on_each_atom": {"HSE06": -0.013, "DD-PBE0": -0.013, "r²SCAN": -0.012, "PBEsol": -0.01}, "spin_in_its_sphere_in_HSE06": {"p": -0.001, "d": -0.013}, "isotropic_a_MHz": {"HSE06": -5.5, "DD-PBE0": -5.61, "r²SCAN": -4.91, "PBEsol": -4.35}, "axial_b_MHz": {"HSE06": -0.27, "DD-PBE0": -0.28, "r²SCAN": -0.25, "PBEsol": -0.24}, "principal_values_in_HSE06_MHz": [-6.04, -5.32, -5.12], "axis_of_b_in_HSE06": "-0.15 0.00 0.99"}], "agreement_between_methods": {"about": "Each is against HSE06. The overlap is 1 − Σ|s − s′|/Σ(|s| + |s′|) over all atoms, and is 1 where their spins are the same. The counts and the mean are over the shells above that have a principal value of 5 MHz or more in HSE06, and the mean is of the changes' sizes, in the principal value whose axis lies nearest to that of HSE06's largest. DD-PBE0 has nearly HSE06's share of exact exchange in this host, so their agreement is little test.", "DD-PBE0": {"overlap_of_the_atoms'_spins": 1.0, "shells_with_the_same_sign_of_a": "8 of 8", "same_strongest_shell": true, "mean_change_in_the_largest_principal_value_percent": 1}, "r²SCAN": {"overlap_of_the_atoms'_spins": 0.97, "shells_with_the_same_sign_of_a": "8 of 8", "same_strongest_shell": true, "mean_change_in_the_largest_principal_value_percent": 8}, "PBEsol": {"overlap_of_the_atoms'_spins": 0.92, "shells_with_the_same_sign_of_a": "8 of 8", "same_strongest_shell": true, "mean_change_in_the_largest_principal_value_percent": 14}}, "host_crystal": {"space_group": "I4_1/amd", "primitive_cell_Å": ["3.2906 3.2906 2.9854", "-3.2906 -3.2906 2.9854", "3.2906 -3.2906 -2.9854"], "supercell_matrix": [[3, 1, 1], [-1, 0, 2], [-2, -3, -2]], "nearest_image_Å": 13.7}, "run_times": ["a rough start in PBEsol or PBEsol+U, an HSE06 relaxation, and the couplings in HSE06 and then in the three other methods, in VASP (179 atoms): 8,538 s on 16 vCPUs (Intel Xeon).", "a rough start in PBEsol or PBEsol+U and an HSE06 relaxation of the other state, in VASP (179 atoms): 11,234 s on 16 vCPUs (AMD EPYC)."]}